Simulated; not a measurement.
{"formula": "CaAu2", "space_group": "P6_3/mmc", "property": "Bader charges", "method": {"name": "r²SCAN, with Bader's analysis of the density", "program": "our DFT code", "known_error": "In our tests on over 100 crystals, our DFT code's and VASP's mean charges of an element differed by 0.01 e in the median, and by about 0.3 e at most, in perchlorates, where our DFT code's match a calculation with all the electrons."}, "notes": ["A Bader charge is not an oxidation state: in a salt it's usually smaller, and in an alloy it also counts how the atoms share the space.", "Our own script averages the atoms' charges, and gives any maximum of the density on a bond between two like atoms of a non-metal or metalloid to those atoms.", "Electrons between the atoms, as in an electride, count as an atom's unless the density has a maximum there.", "The values leave out spin–orbit coupling."], "values": {"mean_charges_e": {"Ca": 1.47, "Au": -0.73}, "mean_basin_volumes_Å3": {"Ca": 13.7, "Au": 27.0}}, "structure": {"cell": {"a": 4.677, "c": 7.157}, "sites": [["Ca", "2b", 0, 0, 0.25], ["Au", "4f", "1/3", "2/3", 0.027]], "relaxed_in": "r²SCAN", "starting_structure": "a calculated one from the Alexandria database"}, "ground_state": {"method": "r²SCAN", "program": "our DFT code", "energy_above_hull_meV_per_atom": 14, "magnetic_order": "none"}, "notes_on_the_results": {"notes": ["The remaining notes are on the crystal's structure and ground state.", "The crystal lies 14 meV per atom above another structure of this formula, a measured one (COD 1510368) in space group Imma."]}, "run_times": {"this_property": ["Our DFT code, r²SCAN single point with Bader charges (6 atoms, 847 k-points): 13 s on 4 vCPUs (AMD EPYC)."]}}